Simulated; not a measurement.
{"formula": "MgSn5Te6", "space_group": "C2/m", "property": "band gap", "method": {"name": "HSE06, without phonons or spin–orbit coupling, but for the values that name the coupling", "program": "dft", "known_error": "In our tests on 27 semiconductors to which it gave under 1 eV, HSE06 missed the measured gap by 0.2 eV on average."}, "notes": ["The change that spin–orbit coupling makes to the gap is from HSE06 made self-consistent with it.", "In our tests on 16 gaps under 4 eV, HSE06 with the coupling was 0.2 eV narrower than measured on average, and it can be 1 eV narrower in an ionic crystal.", "Coordinates of k are in the reciprocal axes of the conventional cell."], "values": {"band_gap_eV": 0.38, "gap_type": "indirect", "valence_top_at": "zone-boundary point k = (0, 1, 0)", "conduction_bottom_at": "zone-boundary point k = (0, 1, 0.5)", "least_direct_gap_eV": 0.58, "least_direct_gap_at": "zone-boundary point k = (0, 1, 0)", "band_gap_with_spin_orbit_eV": 0.32, "least_direct_gap_with_spin_orbit_eV": 0.37}, "structure": {"cell": {"a": 7.681, "b": 13.292, "c": 7.7, "beta": 109.5}, "sites": [["Mg", "2a", 0, 0, 0], ["Sn", "2d", 0, 0.5, 0.5], ["Sn", "4g", 0, 0.3329, 0], ["Sn", "4h", 0, 0.166, 0.5], ["Te", "4i", 0.2407, 0, 0.7546], ["Te", "8j", 0.2408, 0.1602, 0.2406]], "relaxed_in": "r²SCAN+rVV10", "starting_structure": "a calculated one from the Alexandria database"}, "ground_state": {"method": "r²SCAN+rVV10", "program": "dft", "energy_above_hull_meV_per_atom": 20, "band_gap_eV": 0.22, "band_gap_with_spin_orbit_eV": 0.17, "magnetic_order": "none"}, "notes_on_the_results": {"notes": ["The coupling changes the ground state's gap by at most a third, and on average narrows its direct gaps by under a third of the least one, so the bands are taken not to be inverted by it."]}, "run_times": {"this_property": ["HSE06 single point with band energies, 6 runs (12 atoms): from 19 s (36 k-points, bands at 5 k-points) to 63 s (36 k-points, bands at 7 k-points) on 16 vCPUs, summing to 2.8 min.", "HSE06+SOC single point with band energies, 3 runs (12 atoms, 3×3×3 k-mesh): from 89 s (bands at 2 k-points) to 1.8 min (bands at 5 k-points) on 32 vCPUs (AMD EPYC), summing to 5.0 min.", "Together these used 3.4 vCPU-hours."]}}